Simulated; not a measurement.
{"formula": "MgFeAlO4", "space_group": "P4_122", "property": "altermagnetism and spin splitting", "method": {"name": "r²SCAN+U (U = 2.5 eV on Fe)", "program": "dft", "known_error": "Its classing of a given order agreed with a second analysis for all 137 antiferromagnets in our tests, and r²SCAN overstated the largest splitting by 40% in the one metal that we set against photoemission (Yang et al., arXiv:2405.12575)."}, "notes": ["These values belong to the calculated collinear order, which may well not be the real one, and another order would have others.", "In the calculated order, spins are opposed in half of the Fe–Fe pairs at 3.54 Å and in half at 3.58 Å. The real crystal's pattern can be another.", "The remaining notes are on the crystal's structure and ground state.", "In our tests on oxides, the gap in r²SCAN with a U missed measured ones by 0.5 eV on average, and was about as often too wide as too narrow.", "r²SCAN+U can choose the wrong magnetic order, or give one to a crystal that really has none."], "caution": "Some of these results are doubtful; see the notes after them.", "values": {"is_altermagnet": true, "largest_spin_moment_within_a_sphere_μB": 3.84, "wave_type": "d", "mean_splitting_in_the_top_1_eV_of_filled_states_eV": 0.014, "mean_splitting_in_the_bottom_1_eV_of_empty_states_eV": 0.003, "largest_splitting_in_those_filled_states_eV": 0.086, "is_clearly_below_other_sorts_of_order": false, "best_other_order_less_best_altermagnet_meV_per_magnetic_atom": -0.1}, "structure": {"cell": {"a": 5.823, "c": 8.172}, "sites": [["Mg", "4a", 0, 0.2509, 0], ["Fe", "4c", 0.2522, 0.2522, 0.375], ["Al", "4b", 0.5, 0.2506, 0], ["O", "8d", 0.0231, 0.266, 0.7481], ["O", "8d", 0.2654, 0.4846, 0.9834]], "relaxed_in": "r²SCAN+U (U = 2.5 eV on Fe)", "starting_structure": "a calculated one from the Open Quantum Materials Database"}, "ground_state": {"method": "r²SCAN+U", "program": "dft", "energy_above_hull_meV_per_atom": 16, "magnetic_order": "antiferromagnetic"}, "notes_on_the_results": {"notes": ["It is an altermagnet, of d-wave type. No translation or inversion takes one spin's atoms to the other's, but a twofold rotation does. So the two spins' bands are split, with a sign that changes across two surfaces through Γ. Of the orders that were searched, the best that isn't an altermagnet lies within 0.5 meV per Fe of it, which is too close to rank. That compares the best order of each sort on the structure and k-points of the search's rougher runs, and so leaves out what each gains by relaxing. The two oppose about the same shares of the near pairs of spins, so a list of orders by those shares may show them as one. An order that alternates from cell to cell is no altermagnet. For each of the 7 distinct ways to double the cell, the one that is most like this order was also run, with no atom moved from this order's own relaxed structure. The lowest of those, which alternates across the (111) planes, lies within 0.5 meV per Fe of it, which is too close to rank. The energy that is given for the best other order counts the lowest of the doubled cells too.", "The splittings leave out spin–orbit coupling, and are between each band and the same band of the other spin at its k-point. A mean splitting is over a mesh of 251 k-points that is skewed to keep off the planes where symmetry allows no splitting. The largest splitting found in the top 1 eV of the filled states is 0.086 eV, between −0.98 and −0.89 eV from the valence top, at a point near k = (0.29, 0, 0.2). Bands are paired in order of energy, which understates a splitting where they cross. Here k is in the reciprocal axes of the conventional cell."]}, "run_times": {"this_property": ["r²SCAN+U single point with band energies (28 atoms, 150 k-points, bands at 125 k-points, spin-polarised): 81 s on 16 vCPUs (AMD EPYC).", "r²SCAN+U single point, 8 runs (spin-polarised): from 20 s to 39 s (both of those: 56 atoms, 32 k-points) on 16 vCPUs (AMD EPYC), summing to 3.4 min.", "Together these used 75 vCPU-minutes."]}}